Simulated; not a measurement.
{"formula": "Ag2FeF6", "space_group": "C2/m", "property": "magnetic ground state among collinear orders", "method": {"name": "r²SCAN", "program": "dft", "known_error": "On oxides and halides that come out as metals without a U in our tests, it told rightly whether a magnet has a net moment or is an antiferromagnet in 25 of 44, and gave moments to 32 of 38 that have no magnetic order. Its competing phases and elements may have used any of our builds. Put on one zero, their energies agreed within 0.13 meV per atom in nine of ten, but about one magnetic run in fifty ended in another state."}, "notes": ["The moments are spins alone, and a site's is that within a sphere whose radius is about 0.4 of its atom's shortest bond.", "A label such as F1 counts that element's sites, in the structure's order.", "The polarisation is averaged over about 0.1 eV.", "Without a U, r²SCAN can turn an insulating oxide or halide with moments into a metal.", "r²SCAN can give a metal moments that are too large, or that the real one lacks, and can choose the wrong order."], "caution": "Some of these results are doubtful; see the notes after them.", "structure": {"cell": {"a": 5.426, "b": 9.425, "c": 4.766, "beta": 91.89}, "sites": [["Ag", "4g", 0, 0.3372, 0], ["Fe", "2c", 0, 0, 0.5], ["F", "4i", 0.2801, 0, 0.2762], ["F", "8j", 0.1504, 0.1438, 0.7304]], "relaxed_in": "r²SCAN", "starting_structure": "a calculated one, made by putting other elements into a structure from the Materials Project or the Crystallography Open Database and relaxing it with the learned potential PET-OMat"}, "values": {"magnetic_order": "ferromagnetic", "kind_of_order_is_decided_in_this_method": true, "net_moment_μB_per_formula_unit": 4.0, "magnetisation_T": 0.38, "site_moments_μB": {"Ag": -0.2, "Fe": 3.74, "F1": 0.06, "F2": 0.04}, "spin_polarisation_at_fermi_level_percent": 100, "whole_band_gap_of_the_insulating_spin_eV": 2.06, "list_of_orders": [{"order": "parallel spins", "energy_meV_per_magnetic_atom": 0}, {"order": "spins opposed in none of the Fe–Fe pairs at 4.77 Å, 2/3 at 5.43 Å and none at 7.10 Å", "energy_meV_per_magnetic_atom": 47}, {"order": "spins opposed in all of the Fe–Fe pairs at 4.77 Å, 2/3 at 5.43 Å and none at 7.10 Å", "energy_meV_per_magnetic_atom": 75}, {"order": "spins opposed in all of the Fe–Fe pairs at 4.77 Å, 2/3 at 5.43 Å and all at 7.10 Å", "energy_meV_per_magnetic_atom": 80}]}, "ground_state": {"method": "r²SCAN", "program": "dft", "energy_above_hull_meV_per_atom": 26}, "notes_on_the_results": {"notes": ["By their coarse meshes of k-points, the list's energies can be several meV off.", "Another structure of this formula, one from OQMD in space group P4_2/mnm, lies 10 meV per atom below the crystal.", "This is the lowest state found from 15 collinear starts. The list's distances and energies, per Fe, are from rougher runs with fewer k-points, on the structure relaxed from parallel spins. With the two compared states relaxed and with the full k-points, the best other state lies 35 meV per Fe higher. The list leaves out further states, from +101 up.", "The best other state, which lay at +47 meV per Fe in the rougher runs, has relaxed into a structure that differs from the ground state's by a strain of up to 1.6% and shifts of up to 0.03 Å. A start with parallel spins that is relaxed from there reaches no clearly lower form.", "It is a half-metal, with its gap in the minority spin."]}}